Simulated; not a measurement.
{"formula": "ThCl4", "space_group": "I4_1/a", "property": "Bader charges", "method": {"name": "r²SCAN+rVV10, with Bader's analysis of the density", "program": "our DFT code", "known_error": "In our tests on over 100 crystals, our DFT code's and VASP's mean charges of an element differed by 0.01 e in the median, and by about 0.3 e at most, in perchlorates, where our DFT code's match a calculation with all the electrons."}, "notes": ["A Bader charge is not an oxidation state: in a salt it's usually smaller, and in an alloy it also counts how the atoms share the space.", "Our own script averages the atoms' charges, and gives any maximum of the density on a bond between two like atoms of a non-metal or metalloid to those atoms.", "The values leave out spin–orbit coupling.", "The remaining notes are on the crystal's structure and ground state.", "The gap of a halide in r²SCAN+rVV10 is typically 25 to 35% too narrow, by our tests."], "structure": {"origin_choice": 2, "cell": {"a": 6.379, "c": 12.963}, "sites": [["Th", "4a", 0, 0.25, 0.125], ["Cl", "16f", 0.1624, 0.0266, 0.2981]], "relaxed_in": "r²SCAN+rVV10", "starting_structure": "a calculated one from the Materials Project"}, "values": {"mean_charges_e": {"Th": 2.64, "Cl": -0.66}, "mean_basin_volumes_Å3": {"Th": 19.1, "Cl": 28.2}}, "ground_state": {"method": "r²SCAN+rVV10", "program": "our DFT code", "energy_above_hull_meV_per_atom": 0, "magnetic_order": "none"}, "run_times": {"this_property": ["Our DFT code, r²SCAN+rVV10 single point with Bader charges (10 atoms, 128 k-points): 23 s on 4 vCPUs (AMD EPYC)."]}}